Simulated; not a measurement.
{"material": "Zn₀.₁₂₅Mg₀.₈₇₅S₀.₈₇₅Te₀.₁₂₅/In₀.₄₃₇₅Al₀.₅₆₂₅As₀.₁₈₇₅P₀.₈₁₂₅ on Ge(110)", "family": "junctions between semiconductors of different families", "design": {"substrate": "Ge", "face": "110", "first": "Zn0.125Mg0.875S0.875Te0.125", "second": "In0.4375Al0.5625As0.1875P0.8125"}, "junction": "Zn₀.₁₂₅Mg₀.₈₇₅S₀.₈₇₅Te₀.₁₂₅/In₀.₄₃₇₅Al₀.₅₆₂₅As₀.₁₈₇₅P₀.₈₁₂₅ on Ge(110)", "substrate": "Ge", "face": "110", "method": "VASP 6.6.1, with our DFT code for an unfolding. Each layer is strained to the substrate's lattice and relaxed in r²SCAN+rVV10. Its band edges are HSE06's, plus the shift that spin–orbit coupling gives the valence edge in r²SCAN. A superlattice of the two, relaxed in r²SCAN, lines them up. An alloy's conduction edge is the centre of its lowest unfolded valley. In the second layer, high levels have a lower weight in that centre, which falls to nothing between 1.2 and 1.6 eV above the mean energy of the lower half of the valley's weight. In both layers, the small cell gives only each valley's mean over its equivalent points, which is split as the same strain splits it in the parent crystals, by their HSE06 runs. A parent with no gap, or with no run under this sign of strain, takes a similar crystal's splitting. An alloy's valence edge comes from the centre of its cell's three top levels, split again by the standard three-band formula, with its parents' calculated splitting under this strain and the cell's own strength of spin–orbit coupling. In the first layer, our DFT code unfolded the small cell's top levels in HSE06, to see which belong to Γ. In the first layer, not all of the highest three do, but they are kept.", "check_against_measurements": {"summary": "Against 14 measured junctions between families, the barrier for holes missed by 0.38 eV on average and by up to 0.75. Ten have germanium or its tin alloy as one side, six of them from one laboratory, and all ten steps came out too large in size. Only two join a III–V to a II–VI, and both came out about 0.2 eV too small. The other two, with silicon and copper chloride, came out 0.6 eV too small, and silicon-rich layers were left out of these rules after that was seen. Ten were measured on (001), where the offset depends on the interface's make-up, and all were calculated on (110). Barriers for electrons missed by 0.34 on average, their changes were no better than predicting none, and the gaps weren't scored.", "properties": {"barrier for holes": {"bar": "missed, with values 0.38 eV off on average against a bar of 0.34, though its error in a change is 0.17 where predicting no change has 0.49", "least_change_taken_as_resolved": "0.65 eV"}}, "failed": {"barrier for electrons": "an error in a change of 0.34 eV, against a bar of 0.17 and 0.33 for predicting no change"}}, "limits": "The atoms are at rest and the interfaces abrupt. Each layer is taken as coherent and uniform, whether or not it could be grown so. This method's gaps are mostly too small, by up to about 0.3 eV in cubic III–V compounds, 0.5 in cubic II–VI ones and 0.9 in ZnO, so it can close a narrow gap that is really open. Real interfaces between families mix and dope each other, which is left out. Against the centre of the top levels in cells of 256 atoms, in r²SCAN without spin–orbit coupling, an alloy's valence edge was mostly within 0.04 eV, but up to 0.12 too low in alloys of very unlike anions, whose highest, partly localised level lay up to 0.18 above it. The small cell also mixes the valleys, so the conduction edge can lie 0.3 eV or more above the cell's lowest level, and is then uncertain by about 0.1. In the first layer, the spin–orbit shift is worked out from the small cell's three highest levels, though one of them is folded from another wave vector, so it's only approximate. The first layer's valence edge, and so its gap and the barrier for holes, are less sure than usual, since one of its small cell's three highest levels is wholly or partly folded from another wave vector. The check against measurements was made without the lower weight of high levels or the parents' splitting of the valleys, so it doesn't test those steps.", "definition": "A barrier is the step in energy that a carrier meets in passing from the first layer into the second, as the mean of the superlattice's two interfaces. For electrons it is the second layer's conduction edge less the first's, and for holes the first layer's valence edge less the second's.", "barriers_eV": {"HSE06": {"electrons": -0.183, "holes": -1.113}, "HSE06 with spin–orbit coupling": {"electrons": -0.183, "holes": -1.015}}, "alignment_as_calculated": "of type I, with both carriers in the second layer, though its smaller barrier is near enough to zero for the method's error to change the type", "first_layer": {"material": "Zn0.125Mg0.875S0.875Te0.125", "cell": "one special quasirandom structure of 32 atoms", "unstrained_a_by_Vegards_law_A": 5.712, "mean_strain_in_plane_percent": -1.09, "strain_along_growth_axis_percent": 1.07, "mean_tensile_stress_in_plane_GPa": -0.9, "mean_bond_lengths_A": {"Mg–S": 2.449, "Mg–Te": 2.69, "Zn–S": 2.368, "Zn–Te": 2.591}, "band_gap_eV": {"HSE06": 3.441, "HSE06 with spin–orbit coupling": 3.305}, "HSE06_valleys_above_conduction_edge_eV": {"Γ": [0.0], "X": [0.44, 0.44, 0.4], "Δ": [0.63, 0.63, 0.6], "L": [1.61, 1.61, 1.5, 1.5]}, "splitting_of_top_two_valence_bands_from_its_parents_under_this_strain_eV": 0.078, "small_cells_own_highest_level_above_the_valence_edge_eV": 0.129, "structure_before_relaxing": {"cell_A": [[7.99, 0.0, 0.0], [0.0, 11.3, 0.0], [0.0, 0.0, 8.131]], "symbols": ["Zn", "S", "Mg", "S", "Mg", "S", "Mg", "S", "Mg", "S", "Zn", "S", "Mg", "S", "Mg", "Te", "Mg", "S", "Mg", "S", "Mg", "S", "Mg", "S", "Mg", "S", "Mg", "S", "Mg", "Te", "Mg", "S"], "positions_A": [[0.0, 0.0, 1.016], [0.0, 1.412, 3.049], [1.998, 2.825, 3.049], [1.998, 4.238, 1.016], [0.0, 0.0, 5.082], [0.0, 1.412, 7.115], [1.998, 2.825, 7.115], [1.998, 4.238, 5.082], [0.0, 5.65, 1.016], [0.0, 7.062, 3.049], [1.998, 8.475, 3.049], [1.998, 9.888, 1.016], [0.0, 5.65, 5.082], [0.0, 7.062, 7.115], [1.998, 8.475, 7.115], [1.998, 9.888, 5.082], [3.995, 0.0, 1.016], [3.995, 1.412, 3.049], [5.993, 2.825, 3.049], [5.993, 4.238, 1.016], [3.995, 0.0, 5.082], [3.995, 1.412, 7.115], [5.993, 2.825, 7.115], [5.993, 4.238, 5.082], [3.995, 5.65, 1.016], [3.995, 7.062, 3.049], [5.993, 8.475, 3.049], [5.993, 9.888, 1.016], [3.995, 5.65, 5.082], [3.995, 7.062, 7.115], [5.993, 8.475, 7.115], [5.993, 9.888, 5.082]]}, "structure_after_relaxing": {"cell_A": [[7.99, 0.0, 0.0], [0.0, 11.3, 0.0], [0.0, 0.0, 8.164]], "symbols": ["Zn", "S", "Mg", "S", "Mg", "S", "Mg", "S", "Mg", "S", "Zn", "S", "Mg", "S", "Mg", "Te", "Mg", "S", "Mg", "S", "Mg", "S", "Mg", "S", "Mg", "S", "Mg", "S", "Mg", "Te", "Mg", "S"], "positions_A": [[-0.004, 0.022, 1.064], [-0.025, 1.379, 2.978], [1.959, 2.765, 3.037], [1.962, 4.157, 1.036], [-0.165, 0.192, 5.101], [-0.017, 1.382, 7.254], [1.996, 2.798, 7.147], [1.958, 4.14, 5.068], [0.001, 5.624, 1.022], [0.021, 7.053, 3.018], [1.97, 8.376, 2.928], [1.927, 9.946, 1.138], [0.029, 5.673, 5.076], [-0.044, 6.995, 7.16], [1.824, 8.499, 7.369], [1.974, 9.871, 5.045], [3.997, 0.026, 1.023], [4.022, 1.458, 3.019], [6.034, 2.817, 3.03], [6.03, 4.195, 1.055], [4.136, 0.176, 5.088], [4.028, 1.442, 7.174], [6.012, 2.867, 7.176], [6.048, 4.173, 5.067], [3.991, 5.487, 1.189], [3.961, 7.081, 3.022], [6.005, 8.512, 3.035], [6.064, 9.977, 1.045], [3.985, 5.511, 4.911], [4.041, 7.01, 7.154], [6.166, 8.669, 7.143], [5.998, 9.928, 5.057]]}}, "second_layer": {"material": "In0.4375Al0.5625As0.1875P0.8125", "cell": "one special quasirandom structure of 32 atoms", "unstrained_a_by_Vegards_law_A": 5.686, "mean_strain_in_plane_percent": -0.63, "strain_along_growth_axis_percent": 0.17, "mean_tensile_stress_in_plane_GPa": -0.8, "mean_bond_lengths_A": {"Al–As": 2.439, "Al–P": 2.378, "In–As": 2.596, "In–P": 2.53}, "band_gap_eV": {"HSE06": 2.145, "HSE06 with spin–orbit coupling": 2.107}, "HSE06_valleys_above_conduction_edge_eV": {"X": [0.05, 0.05, 0.0], "Δ": [0.15, 0.15, 0.11], "Γ": [0.43], "L": [0.63, 0.63, 0.53, 0.53]}, "splitting_of_top_two_valence_bands_from_its_parents_under_this_strain_eV": 0.044, "small_cells_own_highest_level_above_the_valence_edge_eV": 0.033, "structure_before_relaxing": {"cell_A": [[7.99, 0.0, 0.0], [0.0, 11.3, 0.0], [0.0, 0.0, 8.072]], "symbols": ["In", "As", "In", "P", "Al", "P", "Al", "P", "Al", "As", "In", "P", "Al", "P", "In", "P", "In", "P", "Al", "P", "In", "P", "Al", "P", "In", "As", "Al", "P", "Al", "P", "Al", "P"], "positions_A": [[0.0, 0.0, 1.009], [0.0, 1.412, 3.027], [1.998, 2.825, 3.027], [1.998, 4.238, 1.009], [0.0, 0.0, 5.045], [0.0, 1.412, 7.063], [1.998, 2.825, 7.063], [1.998, 4.238, 5.045], [0.0, 5.65, 1.009], [0.0, 7.062, 3.027], [1.998, 8.475, 3.027], [1.998, 9.888, 1.009], [0.0, 5.65, 5.045], [0.0, 7.062, 7.063], [1.998, 8.475, 7.063], [1.998, 9.888, 5.045], [3.995, 0.0, 1.009], [3.995, 1.412, 3.027], [5.993, 2.825, 3.027], [5.993, 4.238, 1.009], [3.995, 0.0, 5.045], [3.995, 1.412, 7.063], [5.993, 2.825, 7.063], [5.993, 4.238, 5.045], [3.995, 5.65, 1.009], [3.995, 7.062, 3.027], [5.993, 8.475, 3.027], [5.993, 9.888, 1.009], [3.995, 5.65, 5.045], [3.995, 7.062, 7.063], [5.993, 8.475, 7.063], [5.993, 9.888, 5.045]]}, "structure_after_relaxing": {"cell_A": [[7.99, 0.0, 0.0], [0.0, 11.3, 0.0], [0.0, 0.0, 8.055]], "symbols": ["In", "As", "In", "P", "Al", "P", "Al", "P", "Al", "As", "In", "P", "Al", "P", "In", "P", "In", "P", "Al", "P", "In", "P", "Al", "P", "In", "As", "Al", "P", "Al", "P", "Al", "P"], "positions_A": [[-0.05, 0.015, 0.936], [-0.114, 1.406, 3.128], [1.994, 2.916, 3.051], [1.897, 4.244, 0.887], [-0.043, 0.002, 5.104], [-0.016, 1.506, 6.933], [1.966, 2.867, 7.015], [1.999, 4.353, 5.157], [-0.045, 5.583, 0.942], [-0.098, 6.911, 3.017], [1.955, 8.494, 3.056], [2.011, 9.897, 0.982], [-0.045, 5.594, 5.096], [-0.114, 6.947, 7.047], [1.968, 8.41, 7.015], [1.907, 10.009, 5.065], [4.058, 0.045, 0.977], [4.101, 1.528, 3.018], [5.985, 2.911, 3.049], [6.097, 4.115, 0.988], [4.056, 0.044, 5.06], [4.002, 1.614, 7.046], [6.016, 2.859, 7.018], [5.987, 4.225, 5.055], [4.041, 5.609, 0.949], [4.087, 7.033, 3.133], [6.031, 8.487, 3.051], [5.991, 9.694, 0.981], [4.037, 5.602, 5.101], [4.102, 7.058, 6.936], [6.019, 8.416, 7.022], [6.103, 9.805, 5.069]]}}, "superlattice_before_relaxing": {"cell_A": [[7.99, 0.0, 0.0], [0.0, 11.3, 0.0], [0.0, 0.0, 32.439]], "symbols": ["Zn", "S", "Mg", "S", "Mg", "S", "Mg", "S", "Mg", "S", "Zn", "S", "Mg", "S", "Mg", "Te", "Mg", "S", "Mg", "S", "Mg", "S", "Mg", "S", "Mg", "S", "Mg", "S", "Mg", "Te", "Mg", "S", "Zn", "S", "Mg", "S", "Mg", "S", "Mg", "S", "Mg", "S", "Zn", "S", "Mg", "S", "Mg", "Te", "Mg", "S", "Mg", "S", "Mg", "S", "Mg", "S", "Mg", "S", "Mg", "S", "Mg", "Te", "Mg", "S", "In", "As", "In", "P", "Al", "P", "Al", "P", "Al", "As", "In", "P", "Al", "P", "In", "P", "In", "P", "Al", "P", "In", "P", "Al", "P", "In", "As", "Al", "P", "Al", "P", "Al", "P", "In", "As", "In", "P", "Al", "P", "Al", "P", "Al", "As", "In", "P", "Al", "P", "In", "P", "In", "P", "Al", "P", "In", "P", "Al", "P", "In", "As", "Al", "P", "Al", "P", "Al", "P"], "positions_A": [[7.986, 0.022, 1.064], [7.965, 1.379, 2.978], [1.959, 2.765, 3.037], [1.962, 4.157, 1.036], [7.825, 0.192, 5.101], [7.973, 1.382, 7.254], [1.996, 2.798, 7.147], [1.958, 4.14, 5.068], [0.001, 5.624, 1.022], [0.021, 7.053, 3.018], [1.97, 8.376, 2.928], [1.927, 9.946, 1.138], [0.029, 5.673, 5.076], [7.946, 6.995, 7.16], [1.824, 8.499, 7.369], [1.974, 9.871, 5.045], [3.997, 0.026, 1.023], [4.022, 1.458, 3.019], [6.034, 2.817, 3.03], [6.03, 4.195, 1.055], [4.136, 0.176, 5.088], [4.028, 1.442, 7.174], [6.012, 2.867, 7.176], [6.048, 4.173, 5.067], [3.991, 5.487, 1.189], [3.961, 7.081, 3.022], [6.005, 8.512, 3.035], [6.064, 9.977, 1.045], [3.985, 5.511, 4.911], [4.041, 7.01, 7.154], [6.166, 8.669, 7.143], [5.998, 9.928, 5.057], [7.986, 0.022, 9.228], [7.965, 1.379, 11.142], [1.959, 2.765, 11.202], [1.962, 4.157, 9.2], [7.825, 0.192, 13.265], [7.973, 1.382, 15.418], [1.996, 2.798, 15.311], [1.958, 4.14, 13.232], [0.001, 5.624, 9.186], [0.021, 7.053, 11.182], [1.97, 8.376, 11.093], [1.927, 9.946, 9.302], [0.029, 5.673, 13.241], [7.946, 6.995, 15.325], [1.824, 8.499, 15.533], [1.974, 9.871, 13.209], [3.997, 0.026, 9.188], [4.022, 1.458, 11.183], [6.034, 2.817, 11.194], [6.03, 4.195, 9.22], [4.136, 0.176, 13.252], [4.028, 1.442, 15.338], [6.012, 2.867, 15.341], [6.048, 4.173, 13.232], [3.991, 5.487, 9.353], [3.961, 7.081, 11.186], [6.005, 8.512, 11.199], [6.064, 9.977, 9.209], [3.985, 5.511, 13.075], [4.041, 7.01, 15.318], [6.166, 8.669, 15.308], [5.998, 9.928, 13.222], [7.94, 0.015, 17.265], [7.876, 1.406, 19.457], [1.994, 2.916, 19.38], [1.897, 4.244, 17.215], [7.947, 0.002, 21.433], [7.975, 1.506, 23.261], [1.966, 2.867, 23.343], [1.999, 4.353, 21.485], [7.946, 5.583, 17.27], [7.892, 6.911, 19.346], [1.955, 8.494, 19.384], [2.011, 9.897, 17.31], [7.946, 5.594, 21.424], [7.876, 6.947, 23.376], [1.968, 8.41, 23.343], [1.907, 10.009, 21.393], [4.058, 0.045, 17.306], [4.101, 1.528, 19.346], [5.985, 2.911, 19.377], [6.097, 4.115, 17.317], [4.056, 0.044, 21.388], [4.002, 1.614, 23.374], [6.016, 2.859, 23.347], [5.987, 4.225, 21.384], [4.041, 5.609, 17.277], [4.087, 7.033, 19.462], [6.031, 8.487, 19.379], [5.991, 9.694, 17.31], [4.037, 5.602, 21.429], [4.102, 7.058, 23.264], [6.019, 8.416, 23.35], [6.103, 9.805, 21.397], [7.94, 0.015, 25.32], [7.876, 1.406, 27.512], [1.994, 2.916, 27.435], [1.897, 4.244, 25.27], [7.947, 0.002, 29.488], [7.975, 1.506, 31.316], [1.966, 2.867, 31.398], [1.999, 4.353, 29.541], [7.946, 5.583, 25.325], [7.892, 6.911, 27.401], [1.955, 8.494, 27.439], [2.011, 9.897, 25.366], [7.946, 5.594, 29.479], [7.876, 6.947, 31.431], [1.968, 8.41, 31.398], [1.907, 10.009, 29.448], [4.058, 0.045, 25.361], [4.101, 1.528, 27.401], [5.985, 2.911, 27.432], [6.097, 4.115, 25.372], [4.056, 0.044, 29.443], [4.002, 1.614, 31.429], [6.016, 2.859, 31.402], [5.987, 4.225, 29.439], [4.041, 5.609, 25.333], [4.087, 7.033, 27.517], [6.031, 8.487, 27.435], [5.991, 9.694, 25.365], [4.037, 5.602, 29.484], [4.102, 7.058, 31.319], [6.019, 8.416, 31.406], [6.103, 9.805, 29.453]]}, "superlattice_after_relaxing": {"cell_A": [[7.99, 0.0, 0.0], [0.0, 11.3, 0.0], [0.0, 0.0, 32.439]], "symbols": ["Zn", "S", "Mg", "S", "Mg", "S", "Mg", "S", "Mg", "S", "Zn", "S", "Mg", "S", "Mg", "Te", "Mg", "S", "Mg", "S", "Mg", "S", "Mg", "S", "Mg", "S", "Mg", "S", "Mg", "Te", "Mg", "S", "Zn", "S", "Mg", "S", "Mg", "S", "Mg", "S", "Mg", "S", "Zn", "S", "Mg", "S", "Mg", "Te", "Mg", "S", "Mg", "S", "Mg", "S", "Mg", "S", "Mg", "S", "Mg", "S", "Mg", "Te", "Mg", "S", "In", "As", "In", "P", "Al", "P", "Al", "P", "Al", "As", "In", "P", "Al", "P", "In", "P", "In", "P", "Al", "P", "In", "P", "Al", "P", "In", "As", "Al", "P", "Al", "P", "Al", "P", "In", "As", "In", "P", "Al", "P", "Al", "P", "Al", "As", "In", "P", "Al", "P", "In", "P", "In", "P", "Al", "P", "In", "P", "Al", "P", "In", "As", "Al", "P", "Al", "P", "Al", "P"], "positions_A": [[7.99, -0.008, 0.902], [7.947, 1.293, 2.898], [1.965, 2.65, 2.969], [1.983, 4.122, 0.978], [7.84, 0.105, 5.011], [7.959, 1.296, 7.159], [1.978, 2.716, 7.077], [1.942, 4.035, 4.986], [-0.006, 5.585, 0.987], [0.011, 6.946, 3.01], [1.966, 8.263, 2.864], [1.92, 9.842, 1.094], [0.012, 5.557, 5.041], [7.94, 6.886, 7.112], [1.82, 8.383, 7.281], [1.975, 9.773, 4.972], [3.983, -0.071, 1.03], [4.024, 1.352, 3.026], [6.012, 2.725, 2.931], [5.999, 4.14, 0.934], [4.143, 0.062, 5.075], [4.012, 1.353, 7.136], [5.997, 2.775, 7.095], [6.034, 4.069, 4.974], [3.993, 5.574, 0.932], [3.96, 6.97, 2.92], [6.002, 8.395, 2.953], [6.053, 9.823, 0.901], [3.97, 5.391, 4.796], [4.04, 6.907, 7.031], [6.172, 8.562, 7.047], [6.012, 9.831, 4.964], [7.969, -0.074, 9.123], [7.961, 1.29, 11.031], [1.964, 2.663, 11.104], [1.95, 4.077, 9.121], [7.842, 0.098, 13.14], [7.949, 1.418, 15.202], [1.984, 2.815, 15.234], [1.949, 4.065, 13.102], [-0.014, 5.541, 9.15], [0.011, 6.966, 11.145], [1.962, 8.296, 11.004], [1.912, 9.845, 9.201], [0.017, 5.563, 13.188], [7.929, 6.82, 15.371], [1.818, 8.354, 15.453], [1.968, 9.752, 13.137], [3.988, -0.093, 9.13], [4.015, 1.337, 11.127], [6.017, 2.714, 11.097], [6.016, 4.107, 9.134], [4.138, 0.058, 13.206], [4.034, 1.452, 15.215], [6.004, 2.895, 15.268], [6.035, 4.105, 13.106], [3.979, 5.404, 9.244], [3.955, 7.0, 11.076], [6.001, 8.42, 11.128], [6.055, 9.864, 9.121], [3.973, 5.395, 12.926], [4.06, 6.927, 15.146], [6.187, 8.573, 15.26], [6.015, 9.827, 13.16], [7.956, 0.085, 17.427], [7.887, 1.519, 19.571], [1.987, 3.033, 19.47], [1.886, 4.281, 17.283], [7.959, 0.093, 21.532], [7.983, 1.607, 23.352], [1.974, 2.97, 23.426], [2.009, 4.467, 21.575], [7.959, 5.611, 17.388], [7.907, 7.033, 19.399], [1.956, 8.642, 19.417], [2.003, 9.975, 17.283], [7.954, 5.705, 21.484], [7.882, 7.052, 23.438], [1.976, 8.512, 23.418], [1.918, 10.109, 21.464], [4.061, 0.074, 17.4], [4.097, 1.642, 19.378], [5.997, 3.014, 19.477], [6.129, 4.161, 17.435], [4.063, 0.153, 21.433], [4.009, 1.713, 23.433], [6.022, 2.961, 23.428], [5.99, 4.336, 21.474], [4.042, 5.545, 17.552], [4.089, 7.176, 19.569], [6.05, 8.61, 19.471], [6.018, 9.807, 17.42], [4.042, 5.724, 21.526], [4.11, 7.162, 23.368], [6.024, 8.52, 23.439], [6.108, 9.91, 21.493], [7.949, 0.118, 25.421], [7.882, 1.512, 27.614], [1.999, 3.025, 27.531], [1.902, 4.34, 25.356], [7.949, 0.106, 29.593], [7.985, 1.496, 31.513], [1.987, 2.855, 31.458], [2.001, 4.433, 29.667], [7.952, 5.681, 25.382], [7.894, 6.991, 27.458], [1.959, 8.577, 27.519], [2.016, 9.992, 25.449], [7.944, 5.685, 29.545], [7.875, 7.073, 31.438], [1.977, 8.459, 31.377], [1.919, 10.131, 29.511], [4.061, 0.144, 25.429], [4.105, 1.637, 27.467], [5.99, 3.013, 27.51], [6.105, 4.214, 25.451], [4.066, 0.167, 29.516], [3.992, 1.6, 31.59], [5.997, 2.836, 31.442], [5.991, 4.292, 29.539], [4.046, 5.702, 25.425], [4.093, 7.109, 27.614], [6.034, 8.571, 27.502], [5.997, 9.797, 25.448], [4.046, 5.702, 29.606], [4.116, 7.139, 31.457], [6.024, 8.506, 31.398], [6.1, 9.919, 29.49]]}, "run_times": ["HSE06 levels of the 32-atom cell in our DFT code (32 atoms): 21 s on 16 vCPUs (Intel Xeon)."]}